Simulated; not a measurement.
{"formula": "WFeB", "space_group": "Pnma", "property": "surface energy and work function", "of": {"face": "(0 0 1)", "termination": "Fe, with B at 0.52 Å beneath it as cut"}, "method": {"name": "r²SCAN on a slab", "program": "dft", "known_error": "In our r²SCAN tests on four faces of Fe and Ni, work functions were 0.25 to 1.0 eV too low, and Fe's mean surface energy matched measurement; other magnets' are untested."}, "notes": ["The slab was started in the crystal's magnetic order, and no other was tried at the face.", "The surface stress is rough: in our test on one face of a metal, it went from 0.8 to 1.9 N/m with the mesh and the thickness.", "The moments are sizes, for each element's outermost atoms, however deep those lie. Each is within a sphere whose radius is about 0.4 of its atom's shortest bond, so a change in that bond at the face changes the value by that alone.", "The slab is bare and stoichiometric. A learned potential (PET-OMat) chose its cut and starting positions, from which r²SCAN relaxed it. A reconstruction may have been missed, and no other thickness was tried.", "The values leave out spin–orbit coupling.", "The remaining notes are on the crystal's structure and ground state.", "r²SCAN puts the magnetic metals Cr, Fe and Co too low in energy beside many of their compounds, so one that has been made can seem unstable, most of all where that element is among its competing phases.", "r²SCAN can give a metal moments that are too large, or that the real one lacks, and can choose the wrong order."], "values": {"surface_energy_J_per_m2": 3.25, "work_function_eV": 4.28, "tensile_surface_stress_averaged_over_directions_N_per_m": 4.0, "outer_atoms_move_out_from_slab_middle_A": {"Fe": 0.03}, "moment_within_spheres_of_topmost_atoms_μB": {"Fe": 2.89}, "their_moment_within_spheres_in_the_crystal_μB": {"Fe": 2.0}}, "structure": {"cell": {"a": 5.798, "b": 3.145, "c": 6.884}, "sites": [["W", "4c", 0.0321, 0.25, 0.1695], ["Fe", "4c", 0.1398, 0.25, 0.5589], ["B", "4c", 0.2624, 0.25, 0.865]], "relaxed_in": "r²SCAN", "starting_structure": "a calculated one from the Materials Project", "slab": {"atoms": 24, "thickness_A": 13.8, "surface_cell": {"a": 3.15, "b": 5.8, "gamma": 90.0}}}, "ground_state": {"method": "r²SCAN", "program": "dft", "energy_above_hull_meV_per_atom": 14, "magnetic_order": "antiferromagnetic"}, "notes_on_the_results": {"notes": ["The cut breaks 21.9 Fe–B (2.14 Å), 21.9 W–Fe (2.75 to 2.77 Å), 11.0 Fe–Fe (2.40 Å), 11.0 W–B (2.49 Å) and 11.0 W–W (2.84 Å) bonds per nm², for the two new faces together."]}, "run_times": {"this_property": ["The learned potential PET-OMat, first guess at the structure, which DFT may not use (12 atoms): 11 s on 4 vCPUs (AMD EPYC).", "The learned potential PET-OMat, screening and relaxations of candidate slabs, 3 runs (at most 96 atoms): from 35 s (1 face) to 3.7 min (14 faces) on 16 vCPUs (AMD EPYC), summing to 4.9 min.", "r²SCAN relaxation in a fixed cell, 2 runs (spin-polarised, cell with vacuum): 49 s (24 atoms, 84 k-points, 6 steps) and 4.5 min (60 atoms, 30 k-points, 5 steps) on 16 vCPUs.", "r²SCAN single point, 2 runs (spin-polarised): 6 s (12 atoms, 1,736 k-points) and 8 s (60 atoms, 56 k-points, cell with vacuum) on one H100 GPU.", "r²SCAN single point, 2 runs (spin-polarised): 91 s (12 atoms, 1,800 k-points) and 15 min (24 atoms, 180 k-points, cell with vacuum) on 4 vCPUs (AMD EPYC).", "r²SCAN relaxation in a fixed cell (24 atoms, 72 k-points, spin-polarised, cell with vacuum, 5 steps): 65 s on 16 vCPUs (AMD EPYC).", "r²SCAN single point, 2 runs (spin-polarised): 42 s (12 atoms, 1,728 k-points) and 84 s (24 atoms, 144 k-points, cell with vacuum) on 16 vCPUs (AMD EPYC).", "Together these used 4.7 vCPU-hours and 14 s of an H100.", "These runs were for 3 cuts of its faces together."]}}